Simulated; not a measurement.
{"formula": "Ge3Ir2S3", "space_group": "R-3", "property": "band gap under pressure", "method": {"name": "r²SCAN, from cells of slightly less and more volume with the shape and atoms relaxed, at 0 K", "program": "dft", "known_error": "In our tests of r²SCAN on nine mostly stiff crystals without moments, the gap's dE/d ln V was on average 1.0 eV from the measured one and its dE/dP 7 meV per GPa, though a soft crystal's error per GPa can be many times that."}, "notes": ["The slopes leave out spin–orbit coupling, which can change them.", "The remaining notes are on the crystal's structure and ground state.", "The gap in r²SCAN is typically 20 to 30% too narrow, by our tests."], "caution": "Some of these results are doubtful; see the notes after them.", "values": {"gap_slope_with_pressure_meV_per_GPa": -11.4, "gap_slope_with_log_volume_eV": 1.53, "least_direct_gap_slope_with_log_volume_eV": null, "hydrostatic_bulk_modulus_GPa": 134}, "structure": {"cell": {"a": 11.768, "c": 14.482}, "sites": [["Ge", "18f", 0.0168, 0.1781, 0.3399], ["Ge", "18f", 0.0588, 0.6, 0.6027], ["Ir", "6c", 0, 0, 0.2482], ["Ir", "18f", 0.0004, 0.4987, 0.7528], ["S", "18f", 0.0251, 0.1881, 0.8348], ["S", "18f", 0.0508, 0.596, 0.0958]], "relaxed_in": "r²SCAN", "starting_structure": "a calculated one from the Open Quantum Materials Database"}, "ground_state": {"method": "r²SCAN", "program": "dft", "energy_above_hull_meV_per_atom": 0, "band_gap_eV": 1.19, "band_gap_with_spin_orbit_eV": 1.19, "magnetic_order": "none"}, "notes_on_the_results": {"notes": ["With 2% less and more volume (steps of 0.02 in ln V), and the shape and atoms relaxed, the pressure changes by +2.81 and −2.55 GPa, which is a bulk modulus of 134 GPa. Each 1% of volume changes a by 0.34% and c by 0.32%.", "The r²SCAN gap changes by −31 meV when squeezed and by +30 meV when stretched, so dE/d ln V is 1.53 eV and dE/dP is −11.4 meV per GPa.", "The least direct gap changes by +34 meV when squeezed and by −61 meV when stretched. Those make no single slope. The squeezed side alone gives a dE/d ln V of −1.69 eV and the stretched side −3.05, and neither counts as a result."]}, "run_times": {"this_property": ["r²SCAN relaxation in a fixed cell, 5 runs (32 atoms, 81 k-points): from 26 s (3 steps) to 41 s (4 steps) on 16 vCPUs (AMD EPYC), summing to 2.6 min.", "r²SCAN single point with band energies, 3 runs (32 atoms, 3×3×3 k-mesh, bands at 9 k-points): 9 to 11 s each on 16 vCPUs (AMD EPYC), summing to 31 s.", "Together these used 51 vCPU-minutes."]}}